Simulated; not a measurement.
{"formula": "TiSb", "space_group": "P6_3/mmc", "property": "magnetic moments under pressure", "method": {"name": "r²SCAN, from cells of slightly less and more volume with the shape and atoms relaxed, at 0 K", "program": "dft", "known_error": "In our tests of r²SCAN on three strongly magnetic metals, the net moment's fall with pressure was within 12% of the measured one in two of them, but three times too small in YFe₂, and in 29 crystals whose d ln m/d ln V was 1 or more, another meta-GGA found no magnetic order in half, and typically differed by a factor of two in the rest."}, "notes": ["The values leave out spin–orbit coupling."], "caution": "The crystal's structure or ground state is in some doubt; see the notes after the results.", "values": {"log_moment_slope_with_log_volume": 6.58, "hydrostatic_bulk_modulus_GPa": 94.2}, "structure": {"cell": {"a": 4.053, "c": 6.194}, "sites": [["Ti", "2a", 0, 0, 0], ["Sb", "2c", "1/3", "2/3", 0.25]], "relaxed_in": "r²SCAN", "starting_structure": "a measured one from the Crystallography Open Database"}, "ground_state": {"method": "r²SCAN", "program": "dft", "energy_above_hull_meV_per_atom": 0, "magnetic_order": "antiferromagnetic", "kind_of_order_is_decided_in_this_method": false}, "notes_on_the_results": {"notes": ["With 2% less and more volume (steps of 0.02 in ln V), and the shape and atoms relaxed, in the same magnetic order, the pressure changes by +1.97 and −1.80 GPa, which is a bulk modulus of 94.2 GPa. Each 1% of volume changes a by 0.38% and c by 0.24%.", "The integral of the spin density's size, which is 0.19 μB per atom, changes by −12.89% when squeezed and by +13.44% when stretched, so d ln m/d ln V is 6.58.", "The remaining notes are on the crystal's structure and ground state.", "Only estimates put some other structures of this formula higher, so one may still be lower. They rest partly on a stored DFT result in the DFT code's r²SCAN+rVV10, shifted by a fit to the scale of the DFT code's r²SCAN, and partly on structures that a learned potential relaxed, and DFT didn't.", "The magnetic order is undecided, since the lowest states are too close to rank with confidence. DFT often gives a metal weak moments that the real one lacks, so this one's may not be real."]}, "run_times": {"this_property": ["r²SCAN relaxation in a fixed cell, 8 runs (8 atoms, 504 k-points, spin-polarised): from 16 s (1 step) to 95 s (3 steps) on 16 vCPUs, summing to 6.1 min."]}}